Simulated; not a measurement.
{"formula": "RbOsTeO6", "space_group": "P312", "property": "orbital make-up of the electronic states", "method": {"name": "r²SCAN, with Löwdin's projections of the states", "program": "our DFT code", "known_error": "In our tests on 61 crystals, our DFT code and VASP agreed within 0.05 eV on a centre and 1 point on a share nine times in ten, but another choice of orbitals often changes a share by 10 to 60% of itself, and typically moves a centre by 0.1 eV, or by 0.3 for an early metal's d and 0.7 for a metal's p."}, "notes": ["Our DFT code projects the states on free atoms' orbitals, made orthogonal by Löwdin's method, and our own script averages over energy, so counts and shares are approximate.", "A shell's centre is the mean energy of the middle 80% of its filled states, over all its element's atoms, and its marks are the means around their 10% and 90% points. Its count includes its share of the bonds, so a formally empty shell has one too.", "What a shell has below the lowest energy that is counted, as in the 2s bands of N, O and F, is left out, so its count can be short.", "Energies are from the valence-band top, and states are counted down to −12 eV, or −17 for Rb 4p and Te 5s. A shell may have gaps between its marks, so its centre is a mean and needn't be a level. Weight in a distant band can pull a mark far out, and the centre too.", "The shares of the highest filled and the lowest empty state are means over any states that are degenerate with them. Those within 0.3 eV can differ, since a flatter band nearby can outweigh that state.", "The rest of the states lies in shells that aren't named, such as most elements' outer s, or in no orbital, as between the atoms. Most metals' empty p shells aren't projected on, so their neighbours' counts and shares take in part of that weight.", "These states are calculated without spin–orbit coupling, which would split Os 5d, Rb 4p and Te 5p.", "The remaining notes are on the crystal's structure and ground state.", "The magnetic orders were compared without spin–orbit coupling, which is strong on Os, and can change which is lowest.", "r²SCAN can choose the wrong magnetic order, or give one to a crystal that really has none."], "caution": "The crystal's structure or ground state is in some doubt; see the notes after the results.", "values": {"filled_shells": {"Rb 4p": {"electrons_per_atom": 6.0, "centre_eV": -9.19, "lower_mark_eV": -9.3, "upper_mark_eV": -8.9}, "Os 5d": {"electrons_per_atom": 5.2, "centre_eV": -4.28, "lower_mark_eV": -7.2, "upper_mark_eV": -0.2}, "Te 5s": {"electrons_per_atom": 0.8, "centre_eV": -10.34, "lower_mark_eV": -10.9, "upper_mark_eV": -4.8}, "Te 5p": {"electrons_per_atom": 1.3, "centre_eV": -6.48, "lower_mark_eV": -7.5, "upper_mark_eV": -3.4}, "O 2p": {"electrons_per_atom": 4.9, "centre_eV": -3.74, "lower_mark_eV": -7.0, "upper_mark_eV": -1.8}}, "shares_within_0.3_eV_of_the_valence_band_top_percent": {"O 2p": 50, "Os 5d": 46, "Te 5p": 1, "Te 5s": 1, "the rest": 2}, "shares_within_0.3_eV_of_the_conduction_band_bottom_percent": {"Os 5d": 58, "O 2p": 31, "Te 5s": 6, "Te 5p": 1, "the rest": 4}, "shares_of_the_highest_filled_state_percent": {"O 2p": 52, "Os 5d": 45, "Te 5p": 1, "the rest": 2}, "shares_of_the_lowest_empty_state_percent": {"Os 5d": 58, "O 2p": 29, "Te 5s": 8, "Te 5p": 2, "the rest": 4}}, "structure": {"cell": {"a": 5.229, "c": 6.358}, "sites": [["Rb", "1a", 0, 0, 0], ["Os", "1d", "1/3", "2/3", 0.5], ["Te", "1f", "2/3", "1/3", 0.5], ["O", "6l", -0.0014, 0.3774, 0.669]], "relaxed_in": "r²SCAN", "starting_structure": "a calculated one from the Alexandria database"}, "ground_state": {"method": "r²SCAN", "program": "our DFT code", "energy_above_hull_meV_per_atom": 16, "magnetic_order": "antiferromagnetic"}, "notes_on_the_results": {"notes": ["The highest energy at which Rb 4p holds most of the states is −9.03 eV, and the next band begins 1.45 eV above that.", "The remaining notes are on the crystal's structure and ground state.", "A non-collinear magnetic order, of which none was calculated, is likely to be lower.", "Without a U, the gap in r²SCAN of a compound with moments on an open d shell can be several times too narrow."]}, "run_times": {"this_property": ["Our DFT code, r²SCAN single point with density of states (18 atoms, 120 k-points, 594-point k-mesh for the density of states, spin-polarised): 2.0 min on 16 vCPUs (Intel Xeon)."]}}